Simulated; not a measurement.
{"formula": "VCoNi", "space_group": "Cmcm", "property": "magnetocrystalline anisotropy and orbital moments", "method": {"name": "r²SCAN with spin–orbit coupling, in the projected form, by second variation, summed by tetrahedra", "program": "dft", "known_error": "On 20 ferromagnetic metals in our tests, given their measured structures and orders, it had the measured easy direction for 16 and the anisotropy constant within a factor of two for 10, but another order can reverse its sign. r²SCAN has no unique form for spins that can tilt. On 60 random magnets with small cells, in the DFT code but with smearing, older PAW data and coarser k-meshes, the spin–orbit part in its multicollinear form, which we trust less, differed from the projected form's by a median of 21%, and had the other sign for 6. In the projected form, second variation came within 10% of self-consistent runs for 56 of the 58 of those that had both."}, "notes": ["In the calculated order, spins are opposed in all of the Co–Co pairs at 2.58 Å and in none at 3.07 Å. The real crystal's pattern can be another.", "The anisotropy is for 0 K, and includes the dipolar energy. We haven't tested the orbital moments against measurements.", "The remaining notes are on the crystal's structure and ground state.", "r²SCAN puts the magnetic metals Cr, Fe and Co too low in energy beside many of their compounds, so one that has been made can seem unstable, most of all where that element is among its competing phases.", "r²SCAN can give a metal moments that are too large, or that the real one lacks, and can choose the wrong order."], "caution": "Some of these results are doubtful; see the notes after them.", "structure": {"cell": {"a": 3.065, "b": 11.542, "c": 3.843}, "sites": [["V", "4c", 0, 0.0952, 0.25], ["Co", "4c", 0, 0.4252, 0.25], ["Ni", "4c", 0, 0.7551, 0.25]], "relaxed_in": "r²SCAN", "starting_structure": "a calculated one from the Alexandria database"}, "values": {"anisotropy_constant_MJ_per_m3": 0.041, "anisotropy_energy_meV_per_magnetic_atom": 0.0087, "easy_axis": "a", "hard_axis": "b", "direction_is_clear_of_the_k_point_error": false, "orbital_moments_μB": {"spins along a": {"V": 0.003, "Co": 0.049, "Ni": 0.003}, "spins along c": {"V": 0.005, "Co": 0.047, "Ni": 0.008}}}, "ground_state": {"method": "r²SCAN", "program": "dft", "energy_above_hull_meV_per_atom": 42, "magnetic_order": "antiferromagnetic"}, "notes_on_the_results": {"notes": ["Spin–orbit coupling is added to the collinear state by second variation. In r²SCAN the spin moments within atomic spheres are V ±0.17, Co ±1.46, Ni ±0.06 μB.", "The easiest direction comes out as a. Spins along c cost 0.0087 meV per magnetic atom more, and along b, the hardest, 0.0481. The barrier between the first two is K = 0.041 MJ/m³, to within about 0.040 from the k-points and how they are summed. K is too near its error, so which direction is easier isn't settled.", "In meV per magnetic atom, the energy along c less that along a is made of −0.0131 from spin–orbit coupling in second variation with smearing, +0.0064 from removing the smearing and +0.0153 from the dipolar fields between the atoms (without a sample's shape). Half the change in each element's spin–orbit energy is V +0.0181, Co −0.0520, Ni +0.0223. That splits what two elements cause together equally between them, and would add up to the first part if second order were exact.", "Orbital moments are means over a site's atoms, projected on orthogonalised (Löwdin) atomic orbitals, in second variation, and positive where parallel to the atom's spin.", "The elements' parts nearly cancel, so second variation may be far off a self-consistent result.", "The dipolar part is summed over the spin density of the run without spin–orbit coupling. It leaves out each atom's field on itself, taking an atom to be all the points that lie nearest to it. With touching spheres as the atoms, it would be +0.0146 meV per magnetic atom, in place of +0.0153.", "In its projected form, r²SCAN sees the spin density only along the direction that is being tested, so a tilt of the spins away from that direction has no exchange field.", "The finest k-mesh has 4,608 points. The directions' energies are summed on it by tetrahedra, which have no smearing but converge more slowly with the k-mesh. The density, the spin and orbital moments and the elements' shares have a Gaussian smearing of 0.1 eV. The PAW data and the cutoff, of 561 eV, are the defaults of the DFT code.", "The remaining notes are on the crystal's structure and ground state.", "The crystal's relaxation moved far from the starting structure.", "Against the structure on which the magnetic orders were first compared, the lowest one's relaxation strains the crystal by up to 3.7% and shifts atoms by up to 0.12 Å."]}, "run_times": {"this_property": ["r²SCAN single point (6 atoms, 576 k-points, spin-polarised): 69 s on 4 vCPUs (Intel Xeon).", "NumPy and SciPy, dipolar sum over the spin density: 6 s on 4 vCPUs (Intel Xeon).", "r²SCAN single point with force-theorem magnetic anisotropy, continued from the converged state (6 atoms, 576 k-points, 4,608-point k-mesh for the non-self-consistent bands, spin-polarised): 10 min on 4 vCPUs (Intel Xeon).", "Together these used 46 vCPU-minutes."]}}